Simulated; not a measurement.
{"material": "amorphous SiO₂/largely crystalline HfO₂ with an oxide layer of 50% Be and 50% Tm", "family": "dipole layers between amorphous silica and largely crystalline hafnia", "design": {"dopant": "Be", "codopant": "Tm", "share": 50}, "added_cations_1e14_per_cm2": {"Be": 3.63, "Tm": 3.63}, "method": "Learned potentials made this structure. NEP89 quenched the two films, and PET-MAD relaxed them, and then, with every mass set to 25 u, melted the middle of the stack at 5000 K, held it at 3200 K for 4.5 ps, cooled it to 1400 K in 9 ps and then to 100 K, and relaxed it. r²SCAN in our DFT code at 500 eV (PAW, Γ point, dipole correction) then relaxed it for up to 12 steps, towards 0.12 eV/Å. Atoms tagged 0 stayed where the potentials put them, and those tagged 2 moved as one body. The undoped stacks' and crystalline oxides' values were calculated beforehand in our DFT code, with the same PAW files. A threshold shift is the vacuum step of a blank, which is the same stack with a layer of HfO₂, less this stack's. The learned potential is poor for open 4f shells, so it melted Lu in place of Tm, and only the DFT relaxation tells the two apart. There Tm is trivalent, with its 4f electrons held in the core, so their levels are left out of the gap.", "check_against_measurements": "This method missed its check: for six elements, differences between mean shifts were 0.32 V off, where 0.25 was allowed and predicting no change gives 0.44. That supports a large change's direction, and not its size. The other quantities are unchecked. No measured shift was compared for Be. No measured shift was compared for Tm.", "limits": "There is no silicon channel, gate metal or fixed charge, and the layer was put at the interface by hand. The potentials have no explicit long-range electrostatics. PET-MAD's energies favour large dipoles more than r²SCAN's do, so it probably exaggerates differences between layers. The slab's free faces can set its gap. The melt's height is fixed by an assumed volume for each oxide, which the added thickness mostly repeats.", "note": "This is one small glass. Its step scatters from glass to glass by 0.6 to 1.2 V, depending on the layer, so only the mean of many is a prediction. A state's shares are as our DFT code divides it among the atoms, and another division would give other shares.", "caution": "Some of these results are doubtful; see the notes after them.", "zero_of_the_shifts": "The blank only adds HfO₂ to HfO₂, which should shift nothing, yet its vacuum step lies 0.26 ± 0.05 V from that of the stack with no layer, for an unknown cause. So the zero of these shifts is unsure by about that much, and those from the blank were mostly more negative than the measured ones. This layer's mean shift is negative from the blank and positive from the stack with no layer, so the calculation doesn't show which way it moves a threshold.", "threshold_shift_of_all_cells_V": {"mean": -0.06, "standard_error": 0.083, "cells": 127, "mean_from_the_stack_with_no_layer": 0.203}, "r2SCAN": {"vacuum_step_hafnia_less_silica_eV": -0.705, "slab_gap_eV": 4.352, "highest_filled_state_shares": {"Si": 0.0, "O": 0.95, "Hf": 0.05, "Be": 0.0, "Tm": 0.0}, "lowest_empty_state_shares": {"Si": 0.04, "O": 0.48, "Hf": 0.42, "Be": 0.02, "Tm": 0.05}, "threshold_shift_V": -1.09, "largest_force_left_eV_per_angstrom": 0.217, "dopants": {"Be": {"effective_coordination_number": 2.97, "oxygen_bond_angstrom": 1.547, "share_of_its_oxygens_on_Si": 0.25, "share_of_its_oxygens_on_Hf": 0.92}, "Tm": {"effective_coordination_number": 4.88, "oxygen_bond_angstrom": 2.192, "share_of_its_oxygens_on_Si": 0.38, "share_of_its_oxygens_on_Hf": 0.69}}, "Si_O_Si_bridges": 43, "oxygens_on_one_Si": 10, "O_O_bonds": 0}, "structure_from_the_learned_potentials": {"cell_angstrom": [10.5, 10.5, 28.0], "elements": "Si O O Si O O Si O O O O O O O O O O O Si Si O Si O O O O Si Si O O Si O O Si Si O Si O Si Si O O O O Si Si O O O O O O O Si Si O O O Si Si Si O O Si O O O Si O O O Si O O O O Hf O O O O Hf O O O O Hf O O O O O O Hf O Hf O O Hf O O O O Hf Hf Hf Hf Hf O Hf Hf Hf Hf O Hf Hf Hf O Hf O O O O Hf O Hf O O O O O O O O O O Hf O O Hf O Hf O O Be O O Be Tm O Be O O O Tm O O O Tm Tm O Be", "tags": "001001101000110110010000100110111011001001111000011011011100100101110101111211211112112222121222212212221121211121221122111221112212122211222112111111111111111111", "positions_angstrom": [[9.808, 4.388, 5.99], [6.827, 3.411, 7.784], [0.482, 3.954, 12.213], [0.954, 9.727, 6.438], [6.502, 7.398, 5.442], [4.719, 6.818, 10.013], [2.994, 4.5, 9.14], [2.878, 5.903, 8.346], [8.51, 7.532, 9.818], [0.759, 0.532, 5.452], [5.803, 4.938, 5.994], [9.678, 7.114, 7.446], [4.534, 6.23, 12.667], [6.763, 0.488, 11.924], [9.866, 4.404, 7.605], [2.922, 8.357, 9.064], [10.252, 2.661, 10.066], [4.779, 7.23, 7.279], [6.358, 0.833, 6.426], [0.509, 2.463, 11.535], [8.28, 4.0, 5.596], [10.03, 7.358, 5.882], [0.396, 3.266, 5.497], [7.738, 0.859, 7.324], [6.318, 4.555, 10.232], [0.888, 8.255, 5.756], [6.811, 3.658, 6.188], [9.615, 7.7, 11.007], [2.364, 9.916, 11.126], [4.859, 0.7, 7.142], [0.071, 3.883, 8.974], [2.526, 7.278, 11.431], [6.111, 3.052, 12.321], [3.263, 0.778, 7.576], [5.841, 3.461, 9.09], [3.21, 4.821, 10.731], [3.914, 7.117, 8.622], [10.159, 9.804, 7.46], [5.828, 1.667, 11.474], [6.037, 6.415, 6.637], [4.265, 3.652, 8.603], [3.103, 3.168, 15.258], [5.915, 2.037, 9.892], [1.662, 3.697, 8.784], [3.788, 6.259, 11.284], [0.844, 1.93, 6.302], [7.196, 6.24, 7.796], [6.655, 10.052, 5.444], [10.175, 5.834, 5.316], [4.264, 1.128, 11.795], [10.268, 5.17, 9.925], [2.39, 1.992, 6.865], [0.452, 8.311, 10.325], [2.98, 0.86, 10.754], [7.415, 8.677, 5.839], [9.09, 8.725, 12.182], [2.039, 2.053, 11.247], [3.288, 0.928, 9.192], [9.21, 0.554, 7.971], [8.287, 7.394, 8.214], [1.809, 2.396, 15.872], [6.299, 2.237, 5.581], [8.869, 8.301, 5.194], [2.063, 8.461, 10.448], [10.222, 1.77, 7.502], [6.012, 4.414, 15.131], [10.343, 1.338, 12.472], [6.92, 4.376, 11.762], [7.6, 8.695, 7.481], [8.997, 0.319, 9.537], [2.43, 9.941, 7.106], [9.879, 4.889, 11.475], [4.635, 4.358, 17.666], [9.523, 0.136, 19.179], [9.736, 5.357, 19.112], [6.166, 9.089, 22.794], [9.455, 4.176, 17.31], [4.675, 9.728, 16.808], [2.667, 9.091, 22.796], [7.196, 3.159, 17.725], [3.202, 8.021, 18.303], [9.923, 1.104, 14.966], [0.61, 5.278, 16.992], [4.412, 6.686, 20.792], [4.736, 6.686, 16.599], [8.554, 4.157, 15.447], [4.41, 2.688, 22.368], [9.664, 6.65, 22.753], [0.914, 9.41, 20.983], [2.664, 3.837, 22.806], [5.673, 1.186, 14.968], [6.162, 1.395, 22.739], [2.04, 2.089, 17.428], [2.664, 0.026, 21.263], [0.906, 1.44, 20.783], [6.166, 0.026, 21.266], [4.41, 1.435, 20.782], [6.314, 5.455, 19.125], [9.665, 0.03, 21.269], [9.666, 9.093, 22.801], [0.156, 10.493, 16.819], [4.415, 9.408, 20.977], [7.914, 1.439, 20.787], [4.416, 7.942, 22.373], [0.843, 0.996, 18.569], [7.982, 1.326, 18.576], [0.912, 2.688, 22.373], [4.188, 4.834, 15.796], [6.159, 3.837, 22.796], [0.808, 6.576, 18.634], [7.688, 7.232, 18.625], [7.655, 5.963, 15.119], [7.917, 7.942, 22.373], [5.828, 8.002, 18.892], [6.162, 5.277, 21.272], [2.663, 5.277, 21.278], [4.416, 6.366, 18.618], [7.988, 5.928, 17.112], [0.915, 7.944, 22.378], [9.662, 1.398, 22.744], [6.403, 7.474, 14.401], [2.615, 0.034, 19.143], [8.342, 1.849, 14.059], [9.664, 5.28, 21.279], [7.917, 6.688, 20.791], [9.725, 8.713, 16.516], [8.215, 1.118, 16.497], [6.258, 0.259, 19.073], [7.915, 4.162, 20.986], [7.918, 9.411, 20.98], [2.571, 5.599, 19.143], [2.664, 6.649, 22.749], [1.051, 7.661, 16.57], [2.66, 1.395, 22.734], [0.913, 4.164, 20.991], [6.167, 6.646, 22.744], [7.113, 2.544, 15.414], [9.794, 2.528, 18.4], [4.41, 4.159, 20.981], [7.912, 2.691, 22.373], [9.662, 3.839, 22.805], [4.47, 9.635, 18.704], [2.616, 6.079, 15.281], [0.91, 6.691, 20.795], [1.288, 6.204, 15.964], [8.498, 4.054, 11.592], [9.432, 9.666, 14.59], [6.116, 4.202, 18.165], [3.776, 0.835, 14.098], [7.725, 8.631, 16.912], [5.869, 6.635, 13.208], [6.984, 5.602, 12.823], [4.091, 9.359, 14.407], [9.696, 7.903, 18.453], [6.178, 9.475, 15.402], [9.812, 6.411, 11.99], [1.713, 1.09, 14.836], [9.235, 7.22, 14.805], [8.756, 0.268, 11.545], [3.25, 8.132, 16.013], [0.236, 2.875, 15.78], [9.238, 8.382, 13.755]]}, "structure_after_r2SCAN": {"cell_angstrom": [10.5, 10.5, 28.0], "elements": "Si O O Si O O Si O O O O O O O O O O O Si Si O Si O O O O Si Si O O Si O O Si Si O Si O Si Si O O O O Si Si O O O O O O O Si Si O O O Si Si Si O O Si O O O Si O O O Si O O O O Hf O O O O Hf O O O O Hf O O O O O O Hf O Hf O O Hf O O O O Hf Hf Hf Hf Hf O Hf Hf Hf Hf O Hf Hf Hf O Hf O O O O Hf O Hf O O O O O O O O O O Hf O O Hf O Hf O O Be O O Be Tm O Be O O O Tm O O O Tm Tm O Be", "tags": "001001101000110110010000100110111011001001111000011011011100100101110101111211211112112222121222212212221121211121221122111221112212122211222112111111111111111111", "positions_angstrom": [[9.808, 4.388, 5.99], [6.827, 3.411, 7.784], [0.474, 4.067, 12.164], [0.954, 9.727, 6.438], [6.502, 7.398, 5.442], [4.648, 6.815, 10.066], [2.98, 4.488, 9.116], [2.878, 5.903, 8.346], [8.484, 7.515, 9.794], [0.759, 0.532, 5.452], [5.803, 4.938, 5.994], [9.678, 7.114, 7.446], [4.366, 6.256, 12.692], [6.602, 0.518, 11.917], [9.866, 4.404, 7.605], [2.965, 8.39, 9.036], [10.191, 2.769, 10.034], [4.779, 7.23, 7.279], [6.358, 0.833, 6.426], [0.522, 2.597, 11.453], [8.28, 4.0, 5.596], [10.03, 7.358, 5.882], [0.396, 3.266, 5.497], [7.738, 0.859, 7.324], [6.293, 4.638, 10.047], [0.888, 8.255, 5.756], [6.811, 3.658, 6.188], [9.633, 7.837, 10.888], [2.328, 10.001, 11.055], [4.859, 0.7, 7.142], [0.094, 3.959, 8.96], [2.423, 7.344, 11.383], [6.143, 3.248, 12.213], [3.263, 0.778, 7.576], [5.829, 3.454, 9.047], [3.12, 4.821, 10.719], [3.914, 7.117, 8.622], [10.159, 9.804, 7.46], [5.761, 1.78, 11.496], [6.037, 6.415, 6.637], [4.265, 3.652, 8.603], [2.834, 3.788, 14.741], [5.94, 2.076, 9.901], [1.662, 3.688, 8.719], [3.629, 6.272, 11.27], [0.844, 1.93, 6.302], [7.196, 6.24, 7.796], [6.655, 10.052, 5.444], [10.175, 5.834, 5.316], [4.182, 1.356, 11.758], [10.412, 5.286, 9.878], [2.39, 1.992, 6.865], [0.454, 8.396, 10.145], [2.96, 0.944, 10.717], [7.415, 8.677, 5.839], [9.054, 8.935, 11.92], [2.017, 2.178, 11.082], [3.329, 0.952, 9.17], [9.21, 0.554, 7.971], [8.287, 7.394, 8.214], [1.572, 3.029, 15.426], [6.299, 2.237, 5.581], [8.869, 8.301, 5.194], [2.047, 8.546, 10.374], [10.222, 1.77, 7.502], [5.852, 4.888, 14.588], [10.44, 1.428, 12.371], [6.93, 4.557, 11.53], [7.6, 8.695, 7.481], [8.988, 0.382, 9.539], [2.43, 9.941, 7.106], [9.931, 5.063, 11.413], [4.351, 5.026, 16.851], [9.185, 0.619, 18.484], [9.449, 5.807, 18.467], [5.825, 9.576, 22.108], [9.177, 4.631, 16.719], [4.153, 10.51, 16.056], [2.327, 9.578, 22.11], [6.88, 3.667, 17.039], [2.919, 8.555, 17.585], [9.803, 1.555, 14.509], [0.271, 5.792, 16.335], [4.071, 7.173, 20.105], [4.472, 7.341, 15.812], [8.397, 4.636, 14.761], [4.07, 3.175, 21.682], [9.323, 7.137, 22.066], [0.573, 9.897, 20.296], [2.323, 4.324, 22.119], [5.626, 1.546, 14.433], [5.821, 1.882, 22.052], [1.774, 2.771, 16.992], [2.324, 0.512, 20.576], [0.566, 1.927, 20.096], [5.825, 0.513, 20.579], [4.069, 1.922, 20.096], [5.967, 5.962, 18.446], [9.325, 0.517, 20.582], [9.325, 9.58, 22.114], [-0.034, 10.964, 16.261], [4.074, 9.895, 20.29], [7.574, 1.926, 20.1], [4.075, 8.429, 21.686], [0.537, 1.556, 17.973], [7.653, 1.858, 17.93], [0.571, 3.175, 21.686], [3.942, 5.504, 14.93], [5.818, 4.324, 22.109], [0.491, 7.051, 17.976], [7.314, 7.707, 18.015], [7.482, 6.383, 14.606], [7.576, 8.429, 21.687], [5.471, 8.534, 18.184], [5.822, 5.764, 20.585], [2.322, 5.764, 20.592], [4.088, 6.887, 17.896], [7.68, 6.335, 16.561], [0.574, 8.431, 21.691], [9.321, 1.884, 22.057], [6.341, 7.917, 13.721], [2.284, 0.532, 18.475], [8.271, 2.246, 13.405], [9.323, 5.767, 20.593], [7.577, 7.175, 20.104], [9.407, 9.242, 16.083], [8.084, 1.698, 15.892], [5.928, 0.762, 18.373], [7.574, 4.649, 20.299], [7.578, 9.898, 20.294], [2.255, 6.121, 18.453], [2.324, 7.136, 22.062], [0.709, 8.189, 16.05], [2.319, 1.882, 22.047], [0.573, 4.65, 20.304], [5.827, 7.133, 22.057], [6.959, 3.008, 14.705], [9.472, 3.042, 17.878], [4.069, 4.646, 20.294], [7.572, 3.178, 21.686], [9.321, 4.326, 22.118], [4.13, 10.201, 17.98], [2.212, 6.648, 14.641], [0.569, 7.178, 20.108], [0.865, 6.762, 15.31], [8.513, 4.288, 11.433], [9.042, 10.149, 14.121], [5.808, 4.769, 17.378], [3.591, 1.187, 14.08], [7.372, 9.079, 16.32], [5.768, 6.924, 12.735], [6.882, 5.935, 12.346], [3.898, 9.67, 13.758], [9.322, 8.355, 17.913], [5.916, 9.781, 14.765], [9.887, 6.588, 11.919], [1.528, 1.628, 14.52], [9.112, 7.666, 14.485], [8.649, 0.53, 11.578], [2.846, 8.643, 15.36], [-0.025, 3.389, 15.295], [9.031, 8.776, 13.448]]}, "notes_on_the_results": {"known_limit": "Where our DFT code holds a lanthanide's 4f shell in the core, it uses pslibrary's PAW files with an added f projector. That projector was set by agreement with VASP, so a repeat in VASP isn't wholly independent. "}, "run_times": ["melt and quench of 2 cells with the learned potential PET-MAD, 64 runs (162 atoms): 2,083 to 5,245 s each on 4 vCPUs (AMD EPYC, Intel Xeon).", "r²SCAN relaxation in our DFT code, 128 runs (162 atoms): 116 to 1,040 s each on 16 vCPUs (AMD EPYC, Intel Xeon).", "HSE06 single point in our DFT code, 4 runs (162 atoms): 441 to 1,067 s each on 16 vCPUs (AMD EPYC, Intel Xeon)."]}